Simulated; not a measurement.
{"formula": "Hf2AuZn2", "space_group": "P4/mbm", "property": "relaxed structure and formation energy", "method": {"name": "r²SCAN", "program": "our DFT code", "known_error": "On alloys and other crystals with few anions or none in our tests, it missed measured formation enthalpies by 0.05 eV per atom and volumes by 1.5% on average. Its competing phases and elements may have used any of our builds. Put on one zero, their energies agreed within 0.13 meV per atom in nine of ten, but about one magnetic run in fifty ended in another state."}, "notes": ["A learned potential took the relaxation's first steps, and DFT finished it. No distortion of lower symmetry was looked for, except any that an order of spins or orbitals brings, so the crystal may be unstable against one.", "The values with spin–orbit coupling rest on a further run, with no atom moved. All the others leave it out. In our tests on six compounds, our DFT code and VASP differed by 0.01 eV per atom on average in the coupling's effect on the formation energy.", "The hull is built from a list of measured and predicted phases of these elements, in the same method. Most of those were relaxed by a learned potential and then loosely by DFT, which in a few left the potential's cell as it was.", "In our tests the cohesive energies of 22 transition metals missed by 0.4 eV per atom on average, and a compound carries its elements' errors in proportion.", "The states at the Fermi level are averaged over about 0.1 eV.", "The formation energy is relative to hcp Hf, fcc Au and hcp Zn.", "Our list of phases has no other structure of this formula, so none was compared."], "values": {"formation_energy_eV_per_atom": -0.377, "energy_above_hull_meV_per_atom": 29, "cohesive_energy_eV_per_atom": 4.2, "band_gap_eV": 0.0, "states_at_fermi_level_per_eV_per_atom": 0.47, "unenhanced_sommerfeld_coefficient_mJ_per_K2_per_mol_of_atoms": 1.11, "density_g_per_cm3": 13.0, "volume_Å3_per_atom": 17.5, "magnetic_order": "none", "formation_energy_with_spin_orbit_eV_per_atom": -0.396, "band_gap_with_spin_orbit_eV": 0.0, "states_at_fermi_level_with_spin_orbit_per_eV_per_atom": 0.46, "dimensions_of_bonding": 3, "is_polar": false, "nearest_neighbours_Å": {"Zn–Zn": 2.43, "Au–Zn": 2.61, "Hf–Zn": 2.74}, "neighbours": {"Hf": "6 Zn (2 at 2.74 and 4 at 2.82 Å), 4 Au at 3.16 Å and 5 Hf (1 at 3.19 and 4 at 3.49 Å)", "Au": "4 Zn at 2.61 Å and 8 Hf at 3.16 Å [cuboctahedron]", "Zn": "1 Zn at 2.43 Å, 2 Au at 2.61 Å and 6 Hf (2 at 2.74 and 4 at 2.82 Å)"}, "shortest_distances_of_other_pairs_Å": {"Au–Au": 3.97}, "lowest_mixture_of_other_formulas": [{"formula": "HfZn2", "space_group": "Fd-3m", "share_of_atoms": 0.6, "formation_energy_eV_per_atom": -0.288, "structure_is_from": "the Materials Project"}, {"formula": "HfAu", "space_group": "P4/nmm", "share_of_atoms": 0.4, "formation_energy_eV_per_atom": -0.584, "structure_is_from": "the Materials Project"}], "energy_above_that_mixture_meV_per_atom": 29}, "structure": {"cell": {"a": 6.639, "c": 3.969}, "sites": [["Hf", "4g", 0.1697, 0.6697, 0], ["Au", "2b", 0, 0, 0.5], ["Zn", "4h", 0.3704, 0.8704, 0.5]], "relaxed_in": "r²SCAN", "before_relaxation": {"source": "a calculated one from the Alexandria database", "space_group": "P4/mbm", "cell": {"a": 6.708, "c": 3.983}, "sites": [["Hf", "4g", 0.1695, 0.6695, 0], ["Au", "2b", 0, 0, 0.5], ["Zn", "4h", 0.3701, 0.8701, 0.5]]}}, "notes_on_the_results": {"notes": ["No lower state came from starting with parallel or opposed spins."]}, "run_times": {"relaxation_and_ground_state": ["The learned potential PET-MAD, first guess at the structure, which DFT may not use (10 atoms): 16 s on 4 vCPUs (AMD EPYC).", "Our DFT code, r²SCAN single point, 11 runs: from 10 s (10 atoms, 180 k-points, light settings) to 39 s (10 atoms, 180 k-points, spin-polarised, light settings) on 4 vCPUs, summing to 3.9 min.", "Our DFT code, r²SCAN single point (20 atoms, 96 k-points, spin-polarised, light settings): 22 s on 16 vCPUs (AMD EPYC).", "Our DFT code, r²SCAN relaxation (10 atoms, 216 k-points, 6 steps): 23 s on 4 vCPUs (AMD EPYC).", "Our DFT code, r²SCAN single point with band energies (10 atoms, 250 k-points, bands at 138 k-points): 12 s on 16 vCPUs (AMD EPYC).", "Our DFT code, r²SCAN single point with density of states (10 atoms, 108 k-points, 864-point k-mesh for the density of states): 19 s on 4 vCPUs (AMD EPYC).", "Our DFT code, r²SCAN+SOC single point with density of states (10 atoms, 108 k-points, 864-point k-mesh for the density of states): 25 s on 16 vCPUs (AMD EPYC).", "Together these used 35 vCPU-minutes."]}}